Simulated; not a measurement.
{"formula": "Cs6SF4", "space_group": "Cmcm", "property": "band gap", "method": {"name": "HSE06, without phonons or spin–orbit coupling, but for the values that name the coupling", "program": "dft", "known_error": "In our tests on 150 semiconductors to which it gave 1 to 4 eV, HSE06 missed the measured gap by 0.3 eV on average, and was up to about 1 eV too narrow in ionic ones."}, "notes": ["Coordinates of k are in the reciprocal axes of the conventional cell."], "structure": {"cell": {"a": 4.458, "b": 13.67, "c": 21.598}, "sites": [["Cs", "4a", 0, 0, 0], ["Cs", "4c", 0, 0.1639, 0.25], ["Cs", "8f", 0, 0.2676, 0.5848], ["Cs", "8f", 0, 0.4582, 0.156], ["S", "4c", 0, 0.8421, 0.25], ["F", "8f", 0, 0.0991, 0.1206], ["F", "8f", 0, 0.363, 0.0371]], "relaxed_in": "r²SCAN+rVV10", "starting_structure": "a calculated one from the Alexandria database"}, "values": {"band_gap_eV": 3.19, "gap_type": "indirect, but nearly direct", "valence_top_at": "zone-boundary point k = (0, 1, 0)", "conduction_bottom_at": "Γ", "least_direct_gap_eV": 3.21, "least_direct_gap_at": "Γ", "band_gap_with_spin_orbit_eV": 3.19}, "ground_state": {"method": "r²SCAN+rVV10", "program": "dft", "energy_above_hull_meV_per_atom": 25, "band_gap_eV": 2.58, "magnetic_order": "none"}, "notes_on_the_results": {"notes": ["Spin–orbit coupling doesn't change the gap in r²SCAN on this structure, and so is taken not to change HSE06's."]}, "run_times": {"this_property": ["HSE06 single point with band energies (22 atoms, 20 k-points, bands at 5 k-points): 33 s on 32 vCPUs (Intel Xeon).", "r²SCAN single point (22 atoms, 20 k-points): 26 s on 4 vCPUs (Intel Xeon).", "r²SCAN single point (22 atoms, 96 k-points): 12 s on 16 vCPUs (AMD EPYC).", "r²SCAN single point with band energies, 2 runs (22 atoms, 20 k-points): 7 s (bands at 13 k-points) and 14 s (bands at 43 k-points) on 16 vCPUs (AMD EPYC).", "r²SCAN+SOC single point with band energies (22 atoms, 20 k-points, with a search for the band edges over many further k-points): 20 s on 16 vCPUs (AMD EPYC).", "Together these used 33 vCPU-minutes.", "Of these, the runs added for a study of the band edges with spin–orbit coupling (methods run: r²SCAN, r²SCAN+SOC) used 16 vCPU-minutes.", "A calculation may also rest on runs that weren't added for it."]}}